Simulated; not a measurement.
{"formula": "C15H8Br2N2", "space_group": "P-1", "property": "refractive index and optical absorption", "method": {"name": "r²SCAN+rVV10 by independent particles, moved to HSE06's gap, without excitons, local fields, phonons or spin–orbit coupling", "program": "dft", "known_error": "In our tests on three crystals of molecules or rare-gas atoms the refractive index was 6 to 9% too high, partly because their relaxed cells are denser than the measured ones."}, "notes": ["Local fields, which are strong in a molecule or a molecular ion, would lower the index most along its bonds, and can halve the birefringence.", "The onsets rest on HSE06's gap, which is too narrow in such crystals, and leave out excitons, which lower a real edge and so take back much of that error, or reverse it. In our two tests, that gap lay 0.3 and 0.4 eV above the measured edge of absorption.", "Coordinates of k are in the reciprocal axes of the conventional cell.", "The remaining notes are on the crystal's structure and ground state.", "In a crystal of molecules, the gap in r²SCAN+rVV10 was typically 35 to 45% narrower than by G₀W₀ in our tests."], "values": {"refractive_index_at_long_wavelengths": 1.87, "electronic_permittivity": 3.48, "refractive_index_at_589_nm": 1.93, "refractive_index_at_589_nm_by_polarisation": {"at 50° from a": 1.76, "at 35° from b": 1.91, "at 26° from c": 2.11}, "birefringence_at_long_wavelengths": 0.29, "birefringence_at_589_nm": 0.35, "abbe_number": 16, "onset_of_direct_absorption_at_1_per_μm_eV": 3.35, "onset_above_band_gap_eV": 0.1, "onset_of_direct_absorption_at_10_per_μm_eV": 4.23, "direct_absorption_at_589_nm_per_μm": 0, "efficiency_of_an_ideal_solar_cell_0.5_μm_thick_by_direct_absorption_percent": 1.8}, "structure": {"cell": {"a": 7.033, "b": 7.46, "c": 14.427, "alpha": 102.45, "beta": 97.32, "gamma": 115.15}, "sites": [["C", "2i", 0.0094, 0.2683, 0.4868], ["C", "2i", 0.0425, 0.4816, 0.7819], ["C", "2i", 0.0492, 0.2643, 0.3937], ["C", "2i", 0.0949, 0.7204, 0.6804], ["C", "2i", 0.1332, 0.6914, 0.7771], ["C", "2i", 0.1495, 0.2545, 0.5583], ["C", "2i", 0.193, 0.8593, 0.8692], ["C", "2i", 0.2045, 0.8224, 0.9601], ["C", "2i", 0.2345, 0.0569, 0.8646], ["C", "2i", 0.2296, 0.2453, 0.3726], ["C", "2i", 0.2594, 0.9805, 0.0458], ["C", "2i", 0.2872, 0.2154, 0.9493], ["C", "2i", 0.3009, 0.1757, 0.0388], ["C", "2i", 0.3274, 0.2351, 0.5353], ["C", "2i", 0.3694, 0.2303, 0.4436], ["H", "2i", 0.1312, 0.7181, 0.497], ["H", "2i", 0.1195, 0.2561, 0.6302], ["H", "2i", 0.1702, 0.6687, 0.9647], ["H", "2i", 0.2236, 0.0889, 0.7948], ["H", "2i", 0.2681, 0.9509, 0.1161], ["H", "2i", 0.2603, 0.2418, 0.3008], ["H", "2i", 0.3146, 0.3671, 0.945], ["H", "2i", 0.5083, 0.2153, 0.4267], ["N", "2i", 0.0314, 0.6887, 0.2166], ["N", "2i", 0.28, 0.7329, 0.7034], ["Br", "2i", 0.3791, 0.3982, 0.1537], ["Br", "2i", 0.4812, 0.7876, 0.3686]], "relaxed_in": "r²SCAN+rVV10", "starting_structure": "a measured one from the Crystallography Open Database"}, "ground_state": {"method": "r²SCAN+rVV10", "program": "dft", "energy_above_hull_meV_per_atom": 427, "magnetic_order": "none"}, "notes_on_the_results": {"notes": ["Every transition is moved up by 0.77 eV, which makes the least direct gap 3.35 eV, as in HSE06. The band gap in HSE06 is 3.25 eV, and without phonons nothing is absorbed between the two.", "The transition across r²SCAN+rVV10's least direct gap, at the zone-boundary point k = (0.5, −0.5, 0.5), is weak: its Kane energy 2|p|²/m is 0.13 eV, as a mean over polarisations. The first transition at that point whose mean Kane energy is 1 eV or more lies 1.02 eV higher.", "Some polarisation reaches 1 per μm at 3.35 eV, and at 4.38 eV all of them do, a spread of 1.02 eV. The first polarisation lies at 37° from c and the last at 50° from c, 87° apart.", "Up to 10 eV, the mean ε₂, smoothed by 0.1 eV, has 6 peaks, of which the lowest in energy and the most prominent are 4.8 at 4.4 eV, 3.7 at 5.0 eV, 3.9 at 6.1 eV and 2.7 at 9.4 eV.", "The remaining notes are on the crystal's structure and ground state.", "Its volume ends 8% smaller than in the measured structure from which it began. The calculation leaves out thermal and zero-point expansion."]}, "run_times": {"this_property": ["HSE06 single point with band energies (54 atoms, 18 k-points, bands at 7 k-points): 26 s on 32 vCPUs (AMD EPYC).", "r²SCAN+rVV10 single point with independent-particle optics (54 atoms, 30 k-points, 238 bands, k·p interpolation between the k-points): 32 s on 16 vCPUs (AMD EPYC).", "r²SCAN+rVV10 single point with independent-particle optics (54 atoms, 30 k-points, 1 k-point for the optics, 80 empty bands): 63 s on 16 vCPUs (Intel Xeon).", "Together these used 39 vCPU-minutes."]}}